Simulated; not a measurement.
{"material": "amorphous SiO₂/largely crystalline HfO₂ with an oxide layer of Po", "family": "dipole layers between amorphous silica and largely crystalline hafnia", "design": {"dopant": "Po", "codopant": null, "share": 50}, "added_cations_1e14_per_cm2": {"Po": 7.26}, "method": "Learned potentials made this structure. NEP89 quenched the two films, and PET-MAD relaxed them, and then, with every mass set to 25 u, melted the middle of the stack at 5000 K, held it at 3200 K for 4.5 ps, cooled it to 1400 K in 9 ps and then to 100 K, and relaxed it. r²SCAN at 500 eV (PAW, Γ point, dipole correction) then relaxed it for up to 12 steps, towards 0.12 eV/Å. Atoms tagged 0 stayed where the potentials put them, and those tagged 2 moved as one body. The undoped stacks' and crystalline oxides' values were calculated beforehand in the DFT code, with the same PAW files. A threshold shift is the vacuum step of a blank, which is the same stack with a layer of HfO₂, less this stack's.", "check_against_measurements": "This method missed its check: for six elements, differences between mean shifts were 0.32 V off, where 0.25 was allowed and predicting no change gives 0.44. That supports a large change's direction, and not its size. The other quantities are unchecked. No measured shift was compared for Po.", "limits": "There is no silicon channel, gate metal or fixed charge, and the layer was put at the interface by hand. The potentials have no explicit long-range electrostatics. PET-MAD's energies favour large dipoles more than r²SCAN's do, so it probably exaggerates differences between layers. The slab's free faces can set its gap. The melt's height is fixed by an assumed volume for each oxide, which the added thickness mostly repeats.", "note": "This is one small glass. Its step scatters from glass to glass by 0.6 to 1.2 V, depending on the layer, so only the mean of many is a prediction. A state's shares are as the DFT code divides it among the atoms, and another division would give other shares.", "zero_of_the_shifts": "The blank only adds HfO₂ to HfO₂, which should shift nothing, yet its vacuum step lies 0.26 ± 0.05 V from that of the stack with no layer, for an unknown cause. So the zero of these shifts is unsure by about that much, and those from the blank were mostly more negative than the measured ones.", "threshold_shift_of_all_cells_V": {"mean": -0.785, "standard_error": 0.059, "cells": 126, "mean_from_the_stack_with_no_layer": -0.517}, "r2SCAN": {"vacuum_step_hafnia_less_silica_eV": -1.301, "slab_gap_eV": 3.236, "highest_filled_state_shares": {"Si": 0.0, "O": 0.94, "Hf": 0.04, "Po": 0.02}, "lowest_empty_state_shares": {"Si": 0.0, "O": 0.45, "Hf": 0.06, "Po": 0.48}, "threshold_shift_V": -0.611, "largest_force_left_eV_per_angstrom": 0.098, "dopants": {"Po": {"effective_coordination_number": 3.77, "oxygen_bond_angstrom": 2.104, "share_of_its_oxygens_on_Si": 0.26, "share_of_its_oxygens_on_Hf": 0.67}}, "Si_O_Si_bridges": 43, "oxygens_on_one_Si": 10, "O_O_bonds": 0}, "structure_from_the_learned_potentials": {"cell_angstrom": [10.5, 10.5, 30.0], "elements": "Si Si O O O O Si Si O Si Si Si O O Si O O O O O Si Si Si O Si Si O O Si Si O Si O O O O O Si Si O O O O O O O O O O O Si O Si O O O Si O O O Si O O O O O O O O Si Si O O O O O O O O Hf Hf O Hf Hf O O Hf O O Hf Hf O O O Hf O O O O O O O Hf O O Hf Hf Hf Hf O O Hf Hf O O O Hf Hf O O O O O O Hf O O Hf Hf O O O O Hf O O Hf O O O Hf O Hf O O Po O O Po O O O Po Po O Po O O Po O Po Po O O O O O O", "tags": "010100010111011111010101011000001110111100011011101101011010000110011010122222112222222112211212121211111112222112212221112122121212211111221111111111111111111111111111", "positions_angstrom": [[0.085, 1.847, 6.443], [1.015, 8.07, 9.442], [5.733, 1.923, 9.106], [0.392, 2.718, 12.068], [9.48, 2.924, 5.812], [9.494, 8.159, 6.383], [8.336, 3.964, 6.439], [2.138, 9.427, 12.045], [6.788, 7.422, 6.154], [3.323, 3.845, 11.49], [6.819, 1.412, 10.183], [1.58, 1.822, 12.665], [6.843, 3.628, 5.864], [2.33, 0.367, 18.782], [4.728, 8.31, 11.402], [2.995, 2.507, 12.322], [6.256, 8.451, 11.97], [1.886, 8.766, 13.504], [8.656, 5.58, 6.335], [7.715, 6.586, 16.183], [0.212, 9.227, 6.734], [0.409, 4.099, 11.235], [4.4, 2.756, 8.711], [10.119, 5.24, 12.054], [8.275, 7.118, 6.815], [8.782, 7.29, 9.883], [1.331, 8.63, 10.902], [4.267, 8.167, 5.372], [3.259, 9.254, 6.122], [3.869, 7.798, 8.49], [1.657, 8.867, 6.011], [5.261, 3.991, 6.126], [8.542, 2.167, 13.526], [8.031, 6.186, 10.769], [8.067, 10.022, 12.95], [4.216, 2.88, 5.5], [3.722, 9.564, 11.647], [2.494, 1.451, 15.424], [8.496, 5.412, 12.104], [3.819, 3.41, 10.026], [1.594, 2.156, 5.894], [10.28, 0.24, 6.247], [2.362, 7.375, 8.918], [4.772, 7.953, 9.822], [0.488, 5.826, 20.433], [8.092, 7.309, 8.436], [8.354, 1.754, 9.741], [1.493, 0.388, 11.978], [6.451, 1.924, 11.666], [3.715, 9.208, 7.693], [7.17, 2.777, 12.825], [8.681, 8.656, 10.741], [5.203, 6.975, 6.051], [7.742, 4.013, 11.978], [8.313, 3.641, 8.02], [2.128, 2.563, 16.572], [7.52, 9.454, 11.558], [0.012, 2.103, 8.045], [10.35, 6.965, 9.613], [4.516, 6.73, 7.491], [3.172, 1.799, 6.171], [5.078, 5.465, 5.426], [3.427, 1.845, 7.782], [1.934, 4.648, 11.172], [10.126, 3.786, 9.867], [3.462, 0.288, 5.615], [4.916, 3.97, 7.738], [3.992, 1.749, 14.95], [6.804, 10.317, 10.374], [9.313, 2.744, 8.913], [4.302, 5.972, 13.373], [0.502, 9.185, 8.353], [2.935, 9.348, 21.008], [4.279, 4.276, 22.815], [1.803, 2.521, 24.573], [4.612, 6.026, 24.627], [9.861, 2.519, 24.628], [1.803, 6.024, 24.574], [2.919, 6.255, 21.068], [9.636, 7.495, 17.026], [3.169, 9.523, 23.1], [7.052, 9.525, 24.572], [5.757, 7.772, 24.202], [0.505, 4.268, 24.202], [4.279, 0.774, 22.816], [1.751, 7.774, 22.614], [0.504, 7.77, 24.201], [6.361, 8.003, 18.657], [9.68, 7.89, 15.024], [0.507, 0.769, 24.203], [8.42, 9.522, 23.1], [0.754, 4.604, 15.161], [9.048, 7.698, 19.16], [9.531, 0.77, 22.815], [7.373, 7.667, 20.382], [7.002, 7.77, 22.614], [1.38, 1.664, 14.249], [1.803, 9.521, 24.573], [5.642, 6.206, 14.276], [7.053, 6.025, 24.574], [4.282, 9.129, 17.983], [7.01, 0.74, 15.644], [4.302, 8.246, 19.834], [4.383, 4.687, 12.354], [8.282, 6.058, 13.536], [1.256, 7.631, 20.59], [2.021, 4.51, 20.466], [3.168, 6.025, 23.1], [5.754, 0.772, 24.202], [4.611, 9.522, 24.627], [7.049, 2.521, 24.572], [6.266, 9.699, 17.353], [5.661, 2.333, 15.798], [9.862, 6.02, 24.625], [1.752, 4.272, 22.617], [6.182, 3.068, 14.017], [8.418, 2.519, 23.101], [8.419, 6.02, 23.1], [4.609, 2.526, 24.628], [6.923, 4.875, 18.862], [2.906, 2.372, 20.911], [4.143, 4.432, 19.73], [9.529, 4.268, 22.816], [8.256, 2.39, 20.894], [3.169, 2.525, 23.1], [7.001, 0.772, 22.616], [1.394, 7.296, 16.251], [5.754, 4.274, 24.203], [6.081, 4.74, 20.642], [6.999, 4.274, 22.617], [5.478, 6.645, 20.574], [1.752, 0.775, 22.615], [9.53, 7.771, 22.813], [9.278, 9.756, 18.991], [8.194, 9.556, 20.933], [8.344, 9.183, 17.084], [6.744, 0.707, 20.545], [2.322, 10.457, 15.946], [4.28, 7.774, 22.813], [9.861, 9.52, 24.627], [1.439, 0.747, 20.466], [0.546, 2.87, 20.7], [2.29, 9.293, 17.511], [5.738, 2.476, 20.174], [0.281, 9.082, 17.76], [6.051, 5.564, 17.176], [10.21, 1.124, 19.135], [5.546, 9.675, 20.537], [9.538, 3.024, 19.408], [7.932, 5.869, 21.042], [0.343, 9.5, 20.483], [4.07, 7.163, 12.305], [8.865, 0.68, 14.864], [4.097, 2.457, 18.878], [9.385, 2.345, 16.2], [1.026, 7.018, 14.252], [9.695, 5.358, 17.224], [5.355, 1.159, 17.514], [9.128, 4.302, 15.577], [5.828, 8.625, 15.76], [7.155, 7.691, 14.457], [2.238, 4.614, 16.604], [2.422, 7.727, 18.971], [7.029, 3.951, 16.397], [1.581, 4.141, 18.509], [7.551, 0.371, 18.78], [3.033, 5.887, 14.374], [4.604, 3.757, 17.056]]}, "structure_after_r2SCAN": {"cell_angstrom": [10.5, 10.5, 30.0], "elements": "Si Si O O O O Si Si O Si Si Si O O Si O O O O O Si Si Si O Si Si O O Si Si O Si O O O O O Si Si O O O O O O O O O O O Si O Si O O O Si O O O Si O O O O O O O O Si Si O O O O O O O O Hf Hf O Hf Hf O O Hf O O Hf Hf O O O Hf O O O O O O O Hf O O Hf Hf Hf Hf O O Hf Hf O O O Hf Hf O O O O O O Hf O O Hf Hf O O O O Hf O O Hf O O O Hf O Hf O O Po O O Po O O O Po Po O Po O O Po O Po Po O O O O O O", "tags": "010100010111011111010101011000001110111100011011101101011010000110011010122222112222222112211212121211111112222112212221112122121212211111221111111111111111111111111111", "positions_angstrom": [[0.085, 1.847, 6.443], [0.985, 8.03, 9.418], [5.733, 1.923, 9.106], [0.218, 2.655, 12.022], [9.48, 2.924, 5.812], [9.494, 8.159, 6.383], [8.336, 3.964, 6.439], [1.987, 9.356, 12.063], [6.788, 7.422, 6.154], [3.198, 3.747, 11.487], [6.816, 1.379, 10.172], [1.385, 1.734, 12.612], [6.843, 3.628, 5.864], [1.998, 0.386, 18.775], [4.598, 8.263, 11.427], [2.813, 2.389, 12.262], [6.111, 8.44, 12.014], [1.706, 8.712, 13.524], [8.656, 5.58, 6.335], [7.428, 6.52, 16.187], [0.212, 9.227, 6.734], [0.296, 4.072, 11.257], [4.4, 2.756, 8.711], [9.993, 5.177, 12.119], [8.275, 7.118, 6.815], [8.746, 7.212, 9.888], [1.243, 8.521, 10.916], [4.267, 8.167, 5.372], [3.259, 9.254, 6.122], [3.869, 7.798, 8.49], [1.657, 8.867, 6.011], [5.261, 3.991, 6.126], [8.374, 2.078, 13.568], [7.99, 6.038, 10.683], [7.932, 9.926, 13.026], [4.216, 2.88, 5.5], [3.582, 9.5, 11.712], [2.223, 1.362, 15.384], [8.367, 5.387, 12.108], [3.776, 3.377, 10.035], [1.594, 2.156, 5.894], [10.28, 0.24, 6.247], [2.362, 7.375, 8.918], [4.734, 7.965, 9.844], [0.135, 5.748, 20.348], [8.092, 7.309, 8.436], [8.349, 1.75, 9.745], [1.297, 0.294, 11.939], [6.382, 1.872, 11.645], [3.715, 9.208, 7.693], [7.018, 2.707, 12.855], [8.586, 8.509, 10.847], [5.203, 6.975, 6.051], [7.597, 3.995, 12.103], [8.313, 3.641, 8.02], [1.87, 2.489, 16.518], [7.43, 9.377, 11.601], [0.012, 2.103, 8.045], [10.317, 6.923, 9.591], [4.516, 6.73, 7.491], [3.172, 1.799, 6.171], [5.078, 5.465, 5.426], [3.427, 1.845, 7.782], [1.828, 4.587, 11.2], [10.075, 3.823, 9.853], [3.462, 0.288, 5.615], [4.916, 3.97, 7.738], [3.727, 1.617, 14.903], [6.832, 10.279, 10.382], [9.313, 2.744, 8.913], [4.076, 5.893, 13.38], [0.502, 9.185, 8.353], [2.558, 9.286, 20.983], [3.904, 4.219, 22.796], [1.428, 2.464, 24.554], [4.237, 5.968, 24.607], [9.487, 2.461, 24.608], [1.428, 5.966, 24.554], [2.554, 6.22, 21.03], [9.318, 7.433, 17.021], [2.794, 9.465, 23.08], [6.677, 9.467, 24.552], [5.382, 7.714, 24.182], [0.13, 4.211, 24.183], [3.904, 0.716, 22.797], [1.377, 7.716, 22.595], [0.13, 7.712, 24.182], [5.999, 7.901, 18.641], [9.468, 7.888, 15.059], [0.133, 0.712, 24.183], [8.045, 9.464, 23.08], [0.462, 4.535, 15.069], [8.697, 7.635, 19.144], [9.157, 0.713, 22.796], [7.006, 7.595, 20.368], [6.627, 7.712, 22.595], [1.133, 1.583, 14.193], [1.428, 9.464, 24.554], [5.41, 6.108, 14.309], [6.678, 5.967, 24.555], [3.92, 9.067, 18.026], [6.744, 0.679, 15.665], [3.921, 8.129, 19.859], [4.208, 4.57, 12.427], [8.102, 6.172, 13.455], [0.868, 7.566, 20.575], [1.664, 4.455, 20.429], [2.793, 5.968, 23.081], [5.38, 0.715, 24.183], [4.236, 9.465, 24.607], [6.675, 2.464, 24.552], [5.89, 9.621, 17.356], [5.356, 2.259, 15.791], [9.488, 5.962, 24.605], [1.377, 4.215, 22.597], [5.983, 2.945, 14.023], [8.044, 2.462, 23.082], [8.044, 5.963, 23.08], [4.234, 2.468, 24.609], [6.562, 4.715, 18.851], [2.554, 2.297, 20.839], [3.792, 4.358, 19.682], [9.154, 4.211, 22.797], [7.865, 2.346, 20.871], [2.794, 2.467, 23.08], [6.627, 0.714, 22.596], [1.193, 7.248, 16.25], [5.379, 4.216, 24.184], [5.713, 4.64, 20.634], [6.624, 4.216, 22.598], [5.125, 6.533, 20.561], [1.377, 0.717, 22.596], [9.155, 7.714, 22.793], [8.904, 9.699, 18.973], [7.838, 9.499, 20.909], [8.002, 9.111, 17.063], [6.354, 0.608, 20.543], [1.993, 10.385, 15.94], [3.906, 7.717, 22.794], [9.487, 9.462, 24.607], [1.059, 0.681, 20.46], [0.169, 2.832, 20.7], [1.946, 9.252, 17.526], [5.311, 2.336, 20.183], [-0.066, 9.037, 17.749], [5.764, 5.427, 17.156], [9.822, 1.075, 19.148], [5.194, 9.546, 20.556], [9.161, 2.967, 19.434], [7.575, 5.8, 21.014], [-0.02, 9.444, 20.454], [3.949, 7.065, 12.269], [8.603, 0.61, 14.92], [3.681, 2.371, 18.876], [9.143, 2.291, 16.218], [0.79, 7.013, 14.269], [9.478, 5.279, 17.145], [4.96, 1.086, 17.485], [8.869, 4.21, 15.531], [5.49, 8.585, 15.739], [6.854, 7.638, 14.506], [1.891, 4.529, 16.58], [2.042, 7.666, 18.96], [6.797, 3.859, 16.4], [1.297, 4.008, 18.479], [7.161, 0.294, 18.767], [2.773, 5.856, 14.336], [4.279, 3.753, 16.912]]}, "run_times": ["melt and quench of 2 cells with the learned potential PET-MAD, 64 runs (168 atoms): 2,073 to 5,626 s each on 4 vCPUs (AMD EPYC, Intel Xeon).", "r²SCAN relaxation, 128 runs (168 atoms): 518 to 2,267 s each on 16 vCPUs (AMD EPYC, Intel Xeon).", "HSE06 single point, 4 runs (168 atoms): 678 to 897 s each on 16 vCPUs (AMD EPYC)."]}